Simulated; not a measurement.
{"formula": "MnRu5Ga4", "space_group": "P4/mmm", "property": "altermagnetism and spin splitting", "method": {"name": "r²SCAN", "program": "dft", "known_error": "Its classing of a given order agreed with a second analysis for all 137 antiferromagnets in our tests, so it is as sure as the calculated order and structure."}, "notes": ["These values belong to the calculated collinear order, which may well not be the real one, and another order would have others.", "The remaining notes are on the crystal's structure and ground state.", "r²SCAN can give a metal moments that are too large, or that the real one lacks, and can choose the wrong order."], "caution": "The crystal's structure or ground state is in some doubt; see the notes after the results.", "values": {"is_altermagnet": false, "largest_spin_moment_within_a_sphere_μB": 3.23}, "structure": {"cell": {"a": 2.998, "c": 14.951}, "sites": [["Mn", "1a", 0, 0, 0], ["Ru", "1d", 0.5, 0.5, 0.5], ["Ru", "2h", 0.5, 0.5, 0.0986], ["Ru", "2h", 0.5, 0.5, 0.2983], ["Ga", "2g", 0, 0, 0.2004], ["Ga", "2g", 0, 0, 0.3997]], "relaxed_in": "r²SCAN", "starting_structure": "a calculated one from the Alexandria database"}, "ground_state": {"method": "r²SCAN", "program": "dft", "energy_above_hull_meV_per_atom": 30, "magnetic_order": "antiferromagnetic", "kind_of_order_is_decided_in_this_method": false}, "notes_on_the_results": {"notes": ["In the calculated order, spins are parallel out to 13.41 Å, and opposed in all of the Mn–Mn pairs at 14.95 Å and in none at 14.99 Å. The real crystal's pattern can be another.", "It isn't an altermagnet, since a translation takes one spin's atoms to the other's, which makes the two spins' bands the same at every k-point. None of the orders that were searched is one.", "The remaining notes are on the crystal's structure and ground state.", "The magnetic order is undecided, since the lowest states are too close to rank with confidence."]}}